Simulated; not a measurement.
{"formula": "Fe4O3F5", "space_group": "Cmcm", "property": "infrared spectrum", "method": {"name": "r²SCAN+U (U = 2.5 eV on Fe), from the harmonic vibrations at Γ and the Born charges, with those charges from Berry phases, and with the electronic permittivity in HSE06", "program": "dft", "known_error": "In our tests of r²SCAN on 200 measured infrared and Raman lines of 41 crystals, half of the frequencies were within 1.6% and nine in ten within 7%, soft ones worst, but no intensity was compared with a measurement; none of those tests was on a magnet."}, "notes": ["In our tests HSE06's electronic permittivity was 5% below the measured one in MnO, and 7 to 25% below PBEsol+U's in four oxides.", "By symmetry, the optical modes are 10Ag + 8B1g + 5B2g + 10B3g, seen in Raman spectra alone; 11B1u + 11B2u + 8B3u, seen in infrared spectra alone; and 6Au, seen in neither.", "Only a few kinds of bond are examined in naming a mode's motion, so it may also stretch others.", "The lines are at their harmonic, transverse frequencies. Stability away from Γ wasn't calculated. Intensities are areas, averaged over directions and for a mole of the formula as it's written. A relative one has the largest as 100, and is null where symmetry forbids the line. Brackets give the direction of the field that is absorbed. Only the main shares of the kinetic energy are given.", "The remaining notes are on the crystal's structure and ground state.", "In our tests on five chlorides and bromides, the gap in r²SCAN with a U was up to 1.5 eV too narrow. We have tested no fluoride, whose gap may be several eV too narrow.", "r²SCAN+U can choose the wrong magnetic order, or give one to a crystal that really has none."], "values": {"infrared_active_lines": 30, "strongest_line_cm-1": 558, "its_intensity_km_per_mol": 2069, "total_intensity_km_per_mol": 8265, "highest_polar_longitudinal_frequency_cm-1": 766, "lines": [{"frequency_cm-1": 75, "symmetry": "B1u (∥ c)", "relative_intensity": 0, "raman_active": false, "kinetic_energy": "Fe 66%, F 21%"}, {"frequency_cm-1": 87, "symmetry": "Au", "relative_intensity": null, "raman_active": false, "kinetic_energy": "Fe 75%, F 17%"}, {"frequency_cm-1": 88, "symmetry": "B1g", "relative_intensity": null, "raman_active": true, "kinetic_energy": "F 76%, O 24%"}, {"frequency_cm-1": 100, "symmetry": "B1g", "relative_intensity": null, "raman_active": true, "kinetic_energy": "Fe 75%, F 21%"}, {"frequency_cm-1": 106, "symmetry": "Ag", "relative_intensity": null, "raman_active": true, "kinetic_energy": "Fe 75%, F 15%"}, {"frequency_cm-1": 134, "symmetry": "B2g", "relative_intensity": null, "raman_active": true, "kinetic_energy": "F 70%, O 30%"}, {"frequency_cm-1": 136, "symmetry": "B3u (∥ a)", "relative_intensity": 0, "raman_active": false, "kinetic_energy": "F 86%"}, {"frequency_cm-1": 143, "symmetry": "B3u (∥ a)", "relative_intensity": 1, "raman_active": false, "kinetic_energy": "Fe 91%"}, {"frequency_cm-1": 145, "symmetry": "B1u (∥ c)", "relative_intensity": 0, "raman_active": false, "kinetic_energy": "Fe 85%"}, {"frequency_cm-1": 161, "symmetry": "B3g", "relative_intensity": null, "raman_active": true, "kinetic_energy": "Fe 85%"}, {"frequency_cm-1": 168, "symmetry": "B2u (∥ b)", "relative_intensity": 0, "raman_active": false, "kinetic_energy": "Fe 59%, F 32%"}, {"frequency_cm-1": 178, "symmetry": "B3g", "relative_intensity": null, "raman_active": true, "kinetic_energy": "Fe 81%, F 18%"}, {"frequency_cm-1": 187, "symmetry": "B2g", "relative_intensity": null, "raman_active": true, "kinetic_energy": "Fe 94%"}, {"frequency_cm-1": 191, "symmetry": "B1g", "relative_intensity": null, "raman_active": true, "kinetic_energy": "F 77%"}, {"frequency_cm-1": 193, "symmetry": "B2u (∥ b)", "relative_intensity": 0, "raman_active": false, "kinetic_energy": "Fe 70%, F 22%"}, {"frequency_cm-1": 196, "symmetry": "Ag", "relative_intensity": null, "raman_active": true, "kinetic_energy": "F 88%"}, {"frequency_cm-1": 197, "symmetry": "B3g", "relative_intensity": null, "raman_active": true, "kinetic_energy": "F 98%"}, {"frequency_cm-1": 198, "symmetry": "B1u (∥ c)", "relative_intensity": 6, "raman_active": false, "kinetic_energy": "F 75%, Fe 24%"}, {"frequency_cm-1": 207, "symmetry": "B2u (∥ b)", "relative_intensity": 22, "raman_active": false, "kinetic_energy": "F 62%, Fe 37%"}, {"frequency_cm-1": 213, "symmetry": "Au", "relative_intensity": null, "raman_active": false, "kinetic_energy": "F 97%"}, {"frequency_cm-1": 214, "symmetry": "B3u (∥ a)", "relative_intensity": 13, "raman_active": false, "kinetic_energy": "F 67%, O 22%"}, {"frequency_cm-1": 220, "symmetry": "B1u (∥ c)", "relative_intensity": 17, "raman_active": false, "kinetic_energy": "F 82%, Fe 17%", "motion": "stretches Fe–F"}, {"frequency_cm-1": 225, "symmetry": "B1g", "relative_intensity": null, "raman_active": true, "kinetic_energy": "Fe 64%, O 26%"}, {"frequency_cm-1": 241, "symmetry": "B3g", "relative_intensity": null, "raman_active": true, "kinetic_energy": "F 87%", "motion": "stretches Fe–F"}, {"frequency_cm-1": 244, "symmetry": "Au", "relative_intensity": null, "raman_active": false, "kinetic_energy": "Fe 43%, O 40%, F 17%"}, {"frequency_cm-1": 248, "symmetry": "B1g", "relative_intensity": null, "raman_active": true, "kinetic_energy": "O 58%, Fe 33%"}, {"frequency_cm-1": 248, "symmetry": "B1u (∥ c)", "relative_intensity": 2, "raman_active": false, "kinetic_energy": "Fe 80%, F 19%"}, {"frequency_cm-1": 257, "symmetry": "B3u (∥ a)", "relative_intensity": 37, "raman_active": false, "kinetic_energy": "O 54%, F 26%, Fe 20%"}, {"frequency_cm-1": 265, "symmetry": "Au", "relative_intensity": null, "raman_active": false, "kinetic_energy": "Fe 60%, O 24%, F 15%", "motion": "stretches Fe–F"}, {"frequency_cm-1": 267, "symmetry": "Ag", "relative_intensity": null, "raman_active": true, "kinetic_energy": "Fe 80%, F 15%"}, {"frequency_cm-1": 267, "symmetry": "B3g", "relative_intensity": null, "raman_active": true, "kinetic_energy": "Fe 74%, O 16%"}, {"frequency_cm-1": 267, "symmetry": "B2u (∥ b)", "relative_intensity": 3, "raman_active": false, "kinetic_energy": "Fe 86%"}, {"frequency_cm-1": 277, "symmetry": "B3u (∥ a)", "relative_intensity": 2, "raman_active": false, "kinetic_energy": "Fe 78%"}, {"frequency_cm-1": 282, "symmetry": "B3u (∥ a)", "relative_intensity": 3, "raman_active": false, "kinetic_energy": "O 63%, F 24%"}, {"frequency_cm-1": 293, "symmetry": "B2g", "relative_intensity": null, "raman_active": true, "kinetic_energy": "F 98%", "motion": "stretches Fe–F"}, {"frequency_cm-1": 312, "symmetry": "B1g", "relative_intensity": null, "raman_active": true, "kinetic_energy": "F 89%", "motion": "stretches Fe–F"}, {"frequency_cm-1": 322, "symmetry": "Au", "relative_intensity": null, "raman_active": false, "kinetic_energy": "F 86%", "motion": "stretches Fe–F"}, {"frequency_cm-1": 322, "symmetry": "Ag", "relative_intensity": null, "raman_active": true, "kinetic_energy": "F 71%, Fe 29%", "motion": "stretches Fe–F"}, {"frequency_cm-1": 324, "symmetry": "B1u (∥ c)", "relative_intensity": 49, "raman_active": false, "kinetic_energy": "F 69%, Fe 29%", "motion": "stretches Fe–F"}, {"frequency_cm-1": 332, "symmetry": "B2g", "relative_intensity": null, "raman_active": true, "kinetic_energy": "O 70%, F 30%"}, {"frequency_cm-1": 332, "symmetry": "B1u (∥ c)", "relative_intensity": 0, "raman_active": false, "kinetic_energy": "Fe 93%"}, {"frequency_cm-1": 337, "symmetry": "B3u (∥ a)", "relative_intensity": 0, "raman_active": false, "kinetic_energy": "F 85%", "motion": "stretches Fe–F"}, {"frequency_cm-1": 338, "symmetry": "B1g", "relative_intensity": null, "raman_active": true, "kinetic_energy": "O 63%, F 36%"}, {"frequency_cm-1": 354, "symmetry": "B2g", "relative_intensity": null, "raman_active": true, "kinetic_energy": "F 96%", "motion": "stretches Fe–F"}, {"frequency_cm-1": 359, "symmetry": "B3g", "relative_intensity": null, "raman_active": true, "kinetic_energy": "F 84%", "motion": "stretches Fe–F"}, {"frequency_cm-1": 359, "symmetry": "B2u (∥ b)", "relative_intensity": 2, "raman_active": false, "kinetic_energy": "Fe 63%, F 35%"}, {"frequency_cm-1": 365, "symmetry": "B2u (∥ b)", "relative_intensity": 0, "raman_active": false, "kinetic_energy": "F 56%, Fe 42%", "motion": "stretches Fe–F"}, {"frequency_cm-1": 369, "symmetry": "Ag", "relative_intensity": null, "raman_active": true, "kinetic_energy": "F 92%", "motion": "stretches Fe–F"}, {"frequency_cm-1": 381, "symmetry": "B3g", "relative_intensity": null, "raman_active": true, "kinetic_energy": "F 76%", "motion": "stretches Fe–F"}, {"frequency_cm-1": 385, "symmetry": "B1g", "relative_intensity": null, "raman_active": true, "kinetic_energy": "F 83%", "motion": "stretches Fe–F"}, {"frequency_cm-1": 387, "symmetry": "Au", "relative_intensity": null, "raman_active": false, "kinetic_energy": "F 68%, O 24%", "motion": "stretches Fe–F"}, {"frequency_cm-1": 392, "symmetry": "B2u (∥ b)", "relative_intensity": 0, "raman_active": false, "kinetic_energy": "F 68%, Fe 21%", "motion": "stretches Fe–F"}, {"frequency_cm-1": 397, "symmetry": "B1u (∥ c)", "relative_intensity": 1, "raman_active": false, "kinetic_energy": "F 80%", "motion": "stretches Fe–F"}, {"frequency_cm-1": 398, "symmetry": "Ag", "relative_intensity": null, "raman_active": true, "kinetic_energy": "Fe 64%, F 22%"}, {"frequency_cm-1": 410, "symmetry": "B3u (∥ a)", "relative_intensity": 21, "raman_active": false, "kinetic_energy": "F 67%, O 21%", "motion": "stretches Fe–F"}, {"frequency_cm-1": 429, "symmetry": "Ag", "relative_intensity": null, "raman_active": true, "kinetic_energy": "F 47%, O 40%", "motion": "stretches Fe–F and Fe–O"}, {"frequency_cm-1": 435, "symmetry": "B2u (∥ b)", "relative_intensity": 13, "raman_active": false, "kinetic_energy": "F 78%, Fe 18%", "motion": "stretches Fe–F"}, {"frequency_cm-1": 436, "symmetry": "B3g", "relative_intensity": null, "raman_active": true, "kinetic_energy": "O 85%", "motion": "stretches Fe–O"}, {"frequency_cm-1": 437, "symmetry": "Ag", "relative_intensity": null, "raman_active": true, "kinetic_energy": "O 46%, F 37%, Fe 17%", "motion": "stretches Fe–F and Fe–O"}, {"frequency_cm-1": 454, "symmetry": "B1u (∥ c)", "relative_intensity": 77, "raman_active": false, "kinetic_energy": "O 77%, Fe 16%", "motion": "stretches Fe–O"}, {"frequency_cm-1": 558, "symmetry": "B1u (∥ c)", "relative_intensity": 1, "raman_active": false, "kinetic_energy": "O 87%", "motion": "stretches Fe–O"}, {"frequency_cm-1": 558, "symmetry": "B2u (∥ b)", "relative_intensity": 100, "raman_active": false, "kinetic_energy": "O 84%", "motion": "stretches Fe–O"}, {"frequency_cm-1": 598, "symmetry": "B1u (∥ c)", "relative_intensity": 0, "raman_active": false, "kinetic_energy": "O 89%", "motion": "stretches Fe–O"}, {"frequency_cm-1": 607, "symmetry": "B2u (∥ b)", "relative_intensity": 8, "raman_active": false, "kinetic_energy": "O 73%, Fe 22%", "motion": "stretches Fe–O"}, {"frequency_cm-1": 631, "symmetry": "B3g", "relative_intensity": null, "raman_active": true, "kinetic_energy": "O 74%, Fe 21%", "motion": "stretches Fe–O"}, {"frequency_cm-1": 656, "symmetry": "Ag", "relative_intensity": null, "raman_active": true, "kinetic_energy": "O 85%", "motion": "stretches Fe–O"}, {"frequency_cm-1": 661, "symmetry": "B2u (∥ b)", "relative_intensity": 16, "raman_active": false, "kinetic_energy": "O 84%", "motion": "stretches Fe–O"}, {"frequency_cm-1": 706, "symmetry": "B3g", "relative_intensity": null, "raman_active": true, "kinetic_energy": "O 94%", "motion": "stretches Fe–O"}, {"frequency_cm-1": 711, "symmetry": "Ag", "relative_intensity": null, "raman_active": true, "kinetic_energy": "O 92%", "motion": "stretches Fe–O"}]}, "structure": {"cell": {"a": 6.929, "b": 6.402, "c": 12.182}, "sites": [["Fe", "4a", 0, 0, 0], ["Fe", "4c", 0, 0.0298, 0.25], ["Fe", "8f", 0, 0.4894, 0.1183], ["O", "4c", 0, 0.3257, 0.25], ["O", "8f", 0, 0.296, 0.5026], ["F", "4c", 0, 0.7162, 0.25], ["F", "16h", 0.2037, 0.005, 0.1201]], "relaxed_in": "r²SCAN+U (U = 2.5 eV on Fe)", "starting_structure": "a calculated one from the Materials Project"}, "ground_state": {"method": "r²SCAN+U", "program": "dft", "energy_above_hull_meV_per_atom": 38, "magnetic_order": "ferrimagnetic"}, "notes_on_the_results": {"notes": ["The Born charges, as means over directions and each element's atoms, are 3.49 for Fe, −2.38 for O and −1.37 for F. A line's dipole needn't follow from the mean Born charges, since their principal values run from 1.55 to 5.81 for Fe, from −3.76 to −1.02 for O and from −1.95 to −0.67 for F."]}, "run_times": {"this_property": ["r²SCAN+U finite-difference Γ-point phonons with their ground state (24 atoms, 100 k-points, spin-polarised): 9.3 min on 16 vCPUs (AMD EPYC).", "r²SCAN+U single point with Berry-phase polarisation, 26 runs (24 atoms, 192 k-points, spin-polarised): 29 s to 3.5 min each on 16 vCPUs (Intel Xeon), summing to 45 min.", "HSE06 single point (24 atoms, 32 k-points, spin-polarised): 5.3 min on 16 vCPUs (Intel Xeon).", "HSE06 DFPT permittivity and Born charges with their ground state (24 atoms, 32 k-points, further k-points of its own for the field's response, spin-polarised): 12 min on 32 vCPUs (Intel Xeon).", "Together these used 23 vCPU-hours."]}}